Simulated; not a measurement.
{"formula": "Pt2In2O7", "space_group": "Fd-3m", "property": "Seebeck coefficient against doping and temperature", "of": {"carriers": "electrons"}, "method": {"name": "Boltzmann equation at a constant relaxation time, on r²SCAN's bands with spin–orbit coupling", "program": "The DFT code and BoltzTraP2 26.3.1", "known_error": "In our only tests with gaps over 1 eV in r²SCAN, on three oxides and TiCoSb, whose gaps reach 2.2 eV, it fell short of all 14 measured coefficients, typically by a third."}, "notes": ["BoltzTraP2 interpolated the bands from 30 k-points that symmetry leaves distinct, and misses further points near the edges by about 2 meV.", "Each mass is that of one parabolic band with as many electrons and the same conductivity or Seebeck coefficient.", "While one sign of carrier conducts, the coefficient depends on how the relaxation time changes with energy, and not on its length. The second set of values has scattering in proportion to the density of states, which in doped crystals missed measurements by more, nearly always falling short, and sometimes had the wrong sign.", "Doping only moves the Fermi level in the static crystal's bands, which is crude at 10²¹ per cm³. Phonon drag and polarons are left out, and whether the crystal can be so doped or so heated isn't calculated.", "The remaining notes are on the crystal's structure and ground state.", "In our tests on compounds of Rh, Ir, Pd, Pt or Au with oxygen or a halogen, the gap in r²SCAN was typically 30 to 50% narrower than HSE06's, which may itself be too wide.", "With spin–orbit coupling a gap in r²SCAN is usually too narrow, so it needn't be nearer the real one than the gap without."], "caution": "Some of these results are doubtful; see the notes after them.", "values": {"net_doping_per_cm3": [1e+18, 1e+19, 1e+20, 1e+21], "seebeck_coefficient_microvolt_per_K": {"300 K": [-556, -370, -245, -192], "600 K": [-820, -622, -428, -250], "900 K": [-869, -671, -473, -278]}, "seebeck_coefficient_with_scattering_by_density_of_states_microvolt_per_K": {"300 K": [-417, -225, -57, 84], "600 K": [-618, -420, -224, -44], "900 K": [-703, -505, -307, -118]}, "conductivity_over_relaxation_time_1e18_per_ohm_m_s": {"300 K": [0.015, 0.14, 0.95, 5.1], "600 K": [0.0048, 0.048, 0.47, 4.2], "900 K": [0.0037, 0.037, 0.37, 3.5]}, "fermi_level_above_the_conduction_band_bottom_eV": {"300 K": [-0.09, -0.03, 0.03, 0.1], "600 K": [-0.32, -0.2, -0.08, 0.04], "900 K": [-0.57, -0.39, -0.21, -0.02]}, "conductivity_mass_in_electron_masses": {"300 K": [1.9, 2.0, 3.0, 5.5], "600 K": [5.9, 5.9, 6.0, 6.8], "900 K": [7.6, 7.6, 7.6, 8.0]}, "seebeck_mass_in_electron_masses": {"300 K": [1.6, 1.8, 3.0, 8.9], "600 K": [6.3, 6.3, 6.5, 7.3], "900 K": [6.1, 6.1, 6.1, 6.1]}, "highest_power_factor_over_relaxation_time_1e10_W_per_m_K2_s": {"300 K": 19, "600 K": 26, "900 K": 27}, "doping_at_that_power_factor_per_cm3": {"300 K": 1e+21, "600 K": 1e+21, "900 K": 1e+21}, "seebeck_coefficient_at_that_power_factor_microvolt_per_K": {"300 K": -192, "600 K": -250, "900 K": -278}, "gap_of_these_bands_eV": 2.53}, "structure": {"origin_choice": 2, "cell": {"a": 9.993}, "sites": [["Pt", "16c", 0, 0, 0], ["In", "16d", 0.5, 0.5, 0.5], ["O", "8b", 0.375, 0.375, 0.375], ["O", "48f", 0.3426, 0.125, 0.125]], "relaxed_in": "r²SCAN", "starting_structure": "a calculated one from the Materials Project"}, "ground_state": {"method": "r²SCAN", "program": "dft", "energy_above_hull_meV_per_atom": 0, "magnetic_order": "none"}, "notes_on_the_results": {"notes": ["The bands have a gap of 2.53 eV, against a gap of 2.74 eV without spin–orbit coupling.", "Within 0.3 eV of their bottom, the conduction bands have minima at Γ (one valley), at Γ (one valley, shared by 2 bands, 0.10 eV higher), at X (3 valleys, shared by 2 bands, 0.14 eV higher) and at L (4 valleys, 0.14 eV higher). Valleys with a barrier of under 15 meV between them count as one.", "The highest power factor is sought among the dopings of 10¹⁷ to 10²¹ per cm³ that give the coefficient the carriers' own sign, and leave the Fermi level within 0.5 eV of the gap. At 300, 600 and 900 K it is still rising at one of those limits."]}, "run_times": {"this_property": ["r²SCAN+SOC single point with band energies, 3 runs (22 atoms, 4×4×4 k-mesh): from 11 s (bands at 16 k-points) to 25 s (bands at 32 k-points) on 16 vCPUs, summing to 47 s.", "BoltzTraP2, band interpolation and Boltzmann transport (22 atoms, 16 bands, 30 irreducible k-points): 9 s on 4 vCPUs (Intel Xeon).", "BoltzTraP2, band interpolation and search for valleys (22 atoms, 16 bands, 30 irreducible k-points): 2 s on 4 vCPUs (Intel Xeon).", "Together these used 13 vCPU-minutes."]}}